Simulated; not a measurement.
{"formula": "Ag2CuF4", "space_group": "I4/mmm", "property": "Bader charges", "method": {"name": "r²SCAN+U (U = 3 eV on Cu), with Bader's analysis of the density", "program": "our DFT code", "known_error": "In our tests on over 100 crystals, our DFT code's and VASP's mean charges of an element differed by 0.01 e in the median, and by about 0.3 e at most, in perchlorates, where our DFT code's match a calculation with all the electrons."}, "notes": ["A Bader charge is not an oxidation state: in a salt it's usually smaller, and in an alloy it also counts how the atoms share the space.", "Our own script averages the atoms' charges, and gives any maximum of the density on a bond between two like atoms of a non-metal or metalloid to those atoms.", "The remaining notes are on the crystal's structure and ground state.", "In our tests on five chlorides and bromides, the gap in r²SCAN with a U was up to 1.5 eV too narrow. We have tested no fluoride, whose gap may be several eV too narrow.", "r²SCAN+U can choose the wrong magnetic order, or give one to a crystal that really has none.", "Where Cu is beyond divalent, the gap and the moments can be false: r²SCAN with a U gave both to LaCuO₃, whose films are paramagnetic metals (Wang et al., arXiv:2504.07369, 2025)."], "values": {"mean_charges_e": {"Ag": 0.8, "Cu": 1.43, "F": -0.76}, "mean_basin_volumes_Å3": {"Ag": 19.5, "Cu": 8.1, "F": 12.4}}, "structure": {"cell": {"a": 4.101, "c": 11.484}, "sites": [["Ag", "4e", 0, 0, 0.3619], ["Cu", "2a", 0, 0, 0], ["F", "4c", 0, 0.5, 0], ["F", "4e", 0, 0, 0.1646]], "relaxed_in": "r²SCAN+U (U = 3 eV on Cu)", "starting_structure": "a calculated one from the Alexandria database"}, "ground_state": {"method": "r²SCAN+U", "program": "our DFT code", "energy_above_hull_meV_per_atom": 57, "magnetic_order": "antiferromagnetic"}, "notes_on_the_results": {"notes": ["The remaining notes are on the crystal's structure and ground state.", "The crystal lies 57 meV per atom above another structure of this formula, one from our own calculations in space group P2_1/c."]}, "run_times": {"this_property": ["Our DFT code, r²SCAN+U single point with Bader charges (14 atoms, 200 k-points, spin-polarised): 19 s on 16 vCPUs (AMD EPYC)."]}}